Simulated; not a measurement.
{"formula": "CaAg4In6", "space_group": "I-42m", "property": "Bader charges", "method": {"name": "r²SCAN, with Bader's analysis of the density", "program": "our DFT code", "known_error": "In our tests on over 100 crystals, our DFT code's and VASP's mean charges of an element differed by 0.01 e in the median, and by about 0.3 e at most, in perchlorates, where our DFT code's match a calculation with all the electrons."}, "notes": ["A Bader charge is not an oxidation state: in a salt it's usually smaller, and in an alloy it also counts how the atoms share the space.", "Our own script averages the atoms' charges, and gives any maximum of the density on a bond between two like atoms of a non-metal or metalloid to those atoms.", "Electrons between the atoms, as in an electride, count as an atom's unless the density has a maximum there."], "structure": {"cell": {"a": 7.191, "c": 10.266}, "sites": [["Ca", "2a", 0, 0, 0], ["Ag", "8i", 0.1752, 0.1752, 0.4272], ["In", "4c", 0, 0.5, 0], ["In", "8i", 0.1802, 0.1802, 0.7084]], "relaxed_in": "r²SCAN", "starting_structure": "a calculated one from the Alexandria database"}, "values": {"mean_charges_e": {"Ca": 1.4, "Ag": -0.53, "In": 0.12}, "mean_basin_volumes_Å3": {"Ca": 16.3, "Ag": 21.8, "In": 27.0}}, "ground_state": {"method": "r²SCAN", "program": "our DFT code", "energy_above_hull_meV_per_atom": 98, "magnetic_order": "none"}, "run_times": {"this_property": ["Our DFT code, r²SCAN single point with Bader charges (11 atoms, 7×7×7 k-mesh): 43 s on 4 vCPUs (Intel Xeon)."]}}